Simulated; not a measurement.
{"formula": "Ce2BiO2", "space_group": "I4/mmm", "property": "plasma frequency and Fermi velocity", "method": {"name": "r²SCAN", "program": "The DFT code and BoltzTraP2 26.3.1", "known_error": "In our tests on 28 metals, its plasma frequencies missed the measured ones by 13% in the median and were mostly too high, most of all in the magnets Fe and FeSn, at 1.7 and 2.6 times the measured."}, "notes": ["BoltzTraP2 interpolated the bands from 1530 irreducible k-points. The sums over the Fermi surface are at 300 K, without spin–orbit coupling, averaged over magnetic domains. The plasma frequency is Drude's, unscreened. All electrons are taken to have one mean free path λ, which isn't calculated. Correlations that make electrons heavier are left out.", "These are the figures of the magnetic order that is given, and can change much with that order.", "Where Ce's 4f states lie at the Fermi level, their correlation can make the real velocity and plasma frequency far lower.", "The remaining notes are on the crystal's structure and ground state.", "r²SCAN leaves the 4f electron of trivalent Ce at the Fermi level, which can make an insulator a metal. A partly filled 4f shell has several states in r²SCAN, and a calculation can end in one that is up to 0.1 eV per atom above the lowest.", "Without a U, r²SCAN can turn an insulating oxide or halide with moments into a metal.", "r²SCAN can give a metal moments that are too large, or that the real one lacks, and can choose the wrong order."], "caution": "The crystal's structure or ground state is in some doubt; see the notes after the results.", "values": {"plasma_frequency_eV": 3.3, "rms_fermi_velocity_1e5_m_per_s": 2.98, "resistivity_times_mean_free_path_1e-16_ohm_m2": 21.9, "lowest_plasma_frequency_eV": 0.92, "highest_plasma_frequency_eV": 3.98, "resistivity_times_mean_free_path_along_best_axis_1e-16_ohm_m2": 16.2, "resistivity_times_mean_free_path_along_worst_axis_1e-16_ohm_m2": 74.1, "spin_polarisation_of_current_percent": -40}, "structure": {"cell": {"a": 4.021, "c": 13.542}, "sites": [["Ce", "4e", 0, 0, 0.3388], ["Bi", "2a", 0, 0, 0], ["O", "4d", 0, 0.5, 0.25]], "relaxed_in": "r²SCAN", "starting_structure": "a measured one from the Crystallography Open Database"}, "ground_state": {"method": "r²SCAN", "program": "dft", "energy_above_hull_meV_per_atom": 0, "magnetic_order": "ferromagnetic", "kind_of_order_is_decided_in_this_method": false}, "notes_on_the_results": {"notes": ["The plasma frequency is 3.98 eV in the ab plane and 0.92 along c, with a root mean square of 3.30.", "The resistivity times λ is 16.2 × 10⁻¹⁶ Ω m² in the ab plane and 74.1 along c, with a harmonic mean of 21.9.", "The mean plasma frequency is 1.81 eV for the majority spin and 2.75 eV for the minority spin, which add in squares. In these sums the two spins have 0.93 and 0.09 states per eV and atom, with root-mean-square velocities of 1.72 and 8.20 × 10⁵ m/s. With one relaxation time, the current's spin polarisation is 40%, in favour of the minority spin.", "The remaining notes are on the crystal's structure and ground state.", "The magnetic order is undecided, since an order that lay near or below parallel spins in rougher runs has no final run on this structure.", "A distortion to a lower symmetry strains the crystal by up to 0.6% and shifts atoms by up to 0.03 Å, which is averaged out in the structure that is given."]}, "run_times": {"this_property": ["r²SCAN single point with band energies, 6 runs (5 atoms, 768 k-points, spin-polarised): from 52 s (bands at 216 k-points) to 80 s (bands at 765 k-points) on 16 vCPUs (AMD EPYC), summing to 6.5 min.", "BoltzTraP2, band interpolation and Boltzmann transport, 3 runs (5 atoms, 7 bands): from 8 s (216 irreducible k-points) to 16 s (1,530 irreducible k-points) on 4 vCPUs (Intel Xeon), summing to 33 s.", "Together these used 1.8 vCPU-hours."]}}